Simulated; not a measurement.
{"formula": "ZrTi2", "space_group": "Cmcm", "property": "Bader charges", "method": {"name": "r²SCAN, with Bader's analysis of the density", "program": "our DFT code", "known_error": "In our tests on over 100 crystals, our DFT code's and VASP's mean charges of an element differed by 0.01 e in the median, and by about 0.3 e at most, in perchlorates, where our DFT code's match a calculation with all the electrons."}, "notes": ["A Bader charge is not an oxidation state: in a salt it's usually smaller, and in an alloy it also counts how the atoms share the space.", "Our own script averages the atoms' charges, and gives any maximum of the density on a bond between two like atoms of a non-metal or metalloid to those atoms.", "Electrons between the atoms, as in an electride, count as an atom's unless the density has a maximum there."], "caution": "The crystal's structure or ground state is in some doubt; see the notes after the results.", "structure": {"cell": {"a": 9.351, "b": 5.201, "c": 4.795}, "sites": [["Zr", "4c", 0, 0.1959, 0.25], ["Ti", "8g", 0.1775, 0.6692, 0.25]], "relaxed_in": "r²SCAN", "starting_structure": "a calculated one from the Open Quantum Materials Database"}, "values": {"mean_charges_e": {"Zr": 0.02, "Ti": -0.01}, "mean_basin_volumes_Å3": {"Zr": 22.2, "Ti": 18.0}}, "ground_state": {"method": "r²SCAN", "program": "our DFT code", "energy_above_hull_meV_per_atom": 47, "magnetic_order": "antiferromagnetic", "kind_of_order_is_decided_in_this_method": false}, "notes_on_the_results": {"notes": ["The remaining notes are on the crystal's structure and ground state.", "Another structure of this formula, one from the Materials Project in space group P6/mmm, lies 15 meV per atom below the crystal.", "The magnetic order is undecided, since the lowest states are too close to rank with confidence. DFT often gives a metal weak moments that the real one lacks, so this one's may not be real."]}, "run_times": {"this_property": ["Our DFT code, r²SCAN single point with Bader charges (6 atoms, 768 k-points, spin-polarised): 73 s on 16 vCPUs (AMD EPYC)."]}}